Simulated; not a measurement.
{"molecule": "AuMe(NH3)", "what": "The cross section and rate for the ionisation of ammine(methyl)gold by electrons, with its polarisability, in the gas", "formula": "CH6AuN", "ligands": {"Me": "methyl", "NH3": "ammine"}, "about": "Each species is calculated as one molecule in vacuum, in its lowest form found. Molecules are chosen to fill series, and some have never been made.", "series": ["The ions of MMe(NH3), in the gas", "The ions of AuMeL (L neutral), in the gas"], "method": {"structure": "The lowest form found of the neutral, a singlet, from starts that the learned potential OrbMol-v2 proposed. It was relaxed in ωB97X-D3(BJ), in PySCF.", "cross_section": "The binary-encounter-Bethe (BEB) model of Kim and Rudd (Phys. Rev. A 50, 3954), a formula with no fitted constant, on the binding and kinetic energies of Hartree–Fock orbitals from PySCF 2.15.1. Those are in def2-TZVP. The level with the largest share (100%) of the orbital that ωB97X-D3(BJ)'s ion lacks is moved to ωB97M-V's vertical ionisation energy, as is any that lies above that, and the others keep Hartree–Fock's energies, which are often too deep. The rates depend strongly on those levels, so they're rougher than the peak. It's the total over all the ions that a collision gives, but leaves out excitation followed by autoionisation. Orbitals of like energies are listed together. Atoms beyond Ne have that basis uncontracted, and SBKJC core potentials, after Huo and Kim (Chem. Phys. Lett. 319, 576). Ionisation from those cores is left out.", "on_G₀W₀'s_levels": "The same sum, on ωB97X-D3(BJ)'s orbitals in that basis, with their binding energies from PySCF's G₀W₀ (density-fitted, by analytic continuation), and with no level moved. Each estimates a band of the photoelectron spectrum, without spin–orbit coupling, though beyond about 20 eV a real band often breaks up into satellites. Levels that DFT puts deeper than 40 eV only keep DFT's energies, and are marked so. A level's make-up is Löwdin's, in the free atoms' orbitals.", "dipole_and_polarisability": "ωB97M-V without its VV10 term, in PySCF, with all electrons in x2c-TZVPPall and diffuse functions. The polarisability is the electronic part alone, from the dipole in small static fields."}, "checks_against_measurements": ["On 1 measured peak cross section of a transition metal's compound, BEB on Hartree–Fock's levels is off by 0.30 Å² (2.0%), but that is too few to judge. BEB on G₀W₀'s levels is off by 9.7%.", "The rates, and the cross sections away from the peak, aren't checked.", "On 23 measured first photoelectron bands of transition metals' compounds (mostly closed shells), G₀W₀ is off by a mean of 0.25 eV (2.6%) and at most 0.7 eV, which passes the limit of 5% that was set beforehand. Their deeper levels aren't checked.", "On 16 measured polarisabilities (of hydrides, halides, three metallocenes and OsO4), ωB97M-V is off by a mean of 0.31 Å³ (3.6%), which passes the limit of 6% that was set beforehand, as do its trends. It had no case like this one, so this counts as unchecked."], "vertical_ionisation_energy_eV": {"ωB97M-V": 8.34, "PBE0-D3(BJ)": 8.39, "r²SCAN-D4": 8.48, "B2GP-PLYP-D3(BJ)": 8.55, "CCSD(T)": 8.62}, "Hartree–Fock_orbitals_[binding_eV,kinetic_eV,electrons]": [[8.2, 30.3, 2, "moved to the ionisation energy"], [11.2, 61.5, 4], [11.3, 50.9, 2], [11.6, 68.6, 4], [13.9, 33.5, 4], [15.9, 43.3, 2], [19.4, 36.4, 4], [23.5, 33.5, 2], [33.3, 49.4, 2], [74.2, 67.9, 6], [126.9, 52.3, 2], [303.6, 436.0, 2], [425.2, 601.9, 2]], "BEB_cross_section_Å²": {"10 eV": 0.356, "12 eV": 0.976, "15 eV": 2.59, "20 eV": 5.29, "30 eV": 9.11, "50 eV": 12.2, "70 eV": 12.8, "100 eV": 12.5, "200 eV": 10.1, "500 eV": 6.05, "1000 eV": 3.7}, "its_peak": {"eV": 75, "Å²": 12.8}, "BEB_rate_coefficient_for_Maxwellian_electrons_m³_per_s": {"kT = 2 eV": {"value": 5.4e-16, "with_the_methods'_highest_and_lowest_ionisation_energies": [4.8e-16, 5.4e-16]}, "kT = 3 eV": {"value": 3.6e-15, "with_the_methods'_highest_and_lowest_ionisation_energies": [3.4e-15, 3.6e-15]}, "kT = 5 eV": {"value": 2e-14, "with_the_methods'_highest_and_lowest_ionisation_energies": [2e-14, 2e-14]}, "kT = 10 eV": {"value": 9.6e-14, "with_the_methods'_highest_and_lowest_ionisation_energies": [9.3e-14, 9.6e-14]}}, "on_G₀W₀'s_levels": {"G₀W₀_levels_[binding_eV,kinetic_eV,electrons,make-up]": [[8.3, 31.3, 2, "43% Au 6s, 33% C 2p"], [9.8, 65.5, 8, "92% Au 5d"], [10.3, 50.6, 2, "39% Au 5d, 30% C 2p"], [12.9, 30.7, 4, "51% C 2p, 31% H 1s"], [14.5, 43.4, 2, "63% N 2p, 21% Au 5d"], [18.4, 37.1, 4, "66% N 2p, 30% H 1s"], [20.7, 34.4, 2, "52% C 2s, 40% H 1s"], [29.5, 50.3, 2, "61% N 2s, 35% H 1s"], [65.9, 68.7, 6, "100% Au 5p", "DFT's"], [114.6, 53.8, 2, "99% Au 5s", "DFT's"], [277.9, 435.6, 2, "99% C 1s", "DFT's"], [393.9, 601.4, 2, "100% N 1s", "DFT's"]], "BEB_cross_section_Å²": {"10 eV": 0.436, "12 eV": 1.71, "15 eV": 3.81, "20 eV": 6.99, "30 eV": 11.2, "50 eV": 14.4, "70 eV": 15.0, "100 eV": 14.5, "200 eV": 11.6, "500 eV": 6.84, "1000 eV": 4.16}, "its_peak": {"eV": 71, "Å²": 15.0}, "BEB_rate_coefficient_for_Maxwellian_electrons_m³_per_s": {"kT = 2 eV": 8.1e-16, "kT = 3 eV": 5.2e-15, "kT = 5 eV": 2.8e-14, "kT = 10 eV": 1.2e-13}, "agreement": "Its first level, at 8.31 eV, is 1% below ωB97M-V's vertical ionisation energy without its spin–orbit shift. Its peak is 17% above that on Hartree–Fock's levels, and its rate at kT = 3 eV is 44% above theirs."}, "in_ωB97M-V": {"dipole_moment_D": 5.86, "mean_polarisability_Å³": 9.3}, "atoms_in_ωB97X-D3(BJ)_Å": "Au 0.000 0.000 0.000; C 1.235 -0.599 -1.492; H 1.465 0.232 -2.166; H 2.178 -0.979 -1.089; H 0.774 -1.397 -2.083; N -1.321 0.641 1.597; H -1.569 1.618 1.488; H -0.875 0.528 2.501; H -2.176 0.096 1.597", "run_times": ["ωB97X-D3(BJ) relaxations of a neutral species, with its vibrations, and its single points in four functionals and with spin–orbit coupling, and its ions at that structure, its Hartree–Fock orbitals and its dipole in small fields, in PySCF (9 atoms): 328 s on 4 vCPUs (AMD EPYC).", "ωB97X-D3(BJ) single points of a neutral and its cation, with the neutral's Hartree–Fock orbitals and G0W0 levels, in PySCF (9 atoms): 38 s on 4 vCPUs (Intel Xeon)."]}